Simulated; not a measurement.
{"formula": "Tb7FeI12", "space_group": "R-3", "property": "a calculation that gave no result", "of": {"calculation": "a Mössbauer calculation", "settings": {"element": "Fe"}}, "method": {"name": "a Mössbauer calculation, for the crystal as relaxed in r²SCAN+rVV10", "program": "our DFT code"}, "notes": ["The remaining notes are on the crystal's structure and ground state.", "Tb is calculated as trivalent, with its 4f electrons held in the core, so their moment and levels are left out. Its PAW file is pslibrary's, regenerated with an added f projector that was set by agreement with VASP.", "The ground state leaves out spin–orbit coupling, which may narrow or close its gap.", "Without a U, the gap in r²SCAN+rVV10 of a compound with moments on an open d shell can be several times too narrow.", "r²SCAN+rVV10 can choose the wrong magnetic order, or give one to a crystal that really has none."], "caution": "The crystal's structure or ground state is in some doubt; see the notes after the results.", "structure": {"cell": {"a": 15.364, "c": 10.686}, "sites": [["Tb", "3a", 0, 0, 0], ["Tb", "18f", 0.0435, 0.1569, 0.3632], ["Fe", "3b", 0, 0, 0.5], ["I", "18f", 0.0168, 0.5872, 0.1616], ["I", "18f", 0.0509, 0.1815, 0.838]], "relaxed_in": "r²SCAN+rVV10", "starting_structure": "a calculated one from the Materials Project"}, "ground_state": {"method": "r²SCAN+rVV10", "program": "our DFT code", "energy_above_hull_meV_per_atom": 0, "magnetic_order_without_4f_moments": "ferrimagnetic", "kind_of_order_is_decided_in_this_method": false}, "notes_on_the_results": {"notes": ["The electrons settled in another state when they were calculated again.", "The remaining notes are on the crystal's structure and ground state.", "The magnetic order is undecided, since the lowest states are too close to rank with confidence.", "The gap depends on the order: in r²SCAN+rVV10 and on the same k-points, another state, with opposed spins and no net moment, has a gap that is 0.07 eV wider.", "A distortion to a lower symmetry strains the crystal by up to 0.5% and shifts atoms by up to 0.07 Å, which is averaged out in the structure that is given."]}, "run_times": {"this_calculation": ["Our DFT code, r²SCAN+rVV10 single point with electric field gradients, 2 runs (40 atoms, 32 k-points, spin-polarised): 16 min each on 16 vCPUs (AMD EPYC)."]}}